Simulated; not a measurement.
{"formula": "K3MnCrO8", "space_group": "R3m", "property": "point defect", "of": {"defect": "interstitial O"}, "method": {"name": "HSE06 supercell at one k-point, with the atoms held where r²SCAN left them after a search in PBEsol, and corrected for its size", "program": "VASP 6.6.1, with our DFT code for the band gap and the permittivities, and pydefect 0.10.1 for the correction"}, "notes": ["Charges from +2 to −2 were calculated, in a supercell of 52 atoms whose images lie 9.7 Å apart. There, at one mean-value k-point, away from Γ, VASP relaxed 16 defect structures with PBEsol, and then, with r²SCAN, the best at each charge that the defect held. A relaxation stops, often at its first step in the second functional, once it is predicted to gain under 4 meV more in the first or 8 meV in the second, and that gain is counted. One that runs out of steps may have up to 50 meV left. The size correction (after Kumagai and Oba) uses a static permittivity of 5.7 to 8.5 by axis.", "Each charge's spin was chosen at a k-point that splits degenerate levels, and in PBEsol unless another came close there, so a higher one may be the true one. Only its likeliest places were calculated, so a lower one may have been missed. Only the nearest neighbours are listed, so longer bonds may be left out."], "caution": "Some of these results are doubtful; see the notes after them.", "structure": {"cell": {"a": 5.755, "c": 21.16}, "sites": [["K", "3a", 0, 0, 0], ["K", "3a", 0, 0, 0.1935], ["K", "3a", 0, 0, 0.4054], ["Mn", "3a", 0, 0, 0.6066], ["Cr", "3a", 0, 0, 0.7921], ["O", "3a", 0, 0, 0.5316], ["O", "3a", 0, 0, 0.8696], ["O", "9b", 0.1547, 0.8453, 0.7653], ["O", "9b", 0.1821, 0.8179, 0.2984]], "relaxed_in": "r²SCAN", "starting_structure": "a calculated one from the Materials Project"}, "values": {"host_band_gap_eV": 2.05, "stable_charges": [2, 1, 0], "transition_levels": [{"charges": "+2/+1", "above_valence_band_eV": 0.11, "below_conduction_band_eV": 1.94}, {"charges": "+1/0", "above_valence_band_eV": 1.13, "below_conduction_band_eV": 0.92}]}, "ground_state": {"method": "r²SCAN", "program": "our DFT code", "energy_above_hull_meV_per_atom": 8, "magnetic_order": "none"}, "notes_on_the_results": {"notes": ["VASP then ran HSE06 on three of the defect's structures and on the perfect cell, with the atoms held. Those are the states that were stable in r²SCAN or might become so, and the hybrid hasn't tested any other charge. The valence-band top is the perfect cell's highest level, moved by r²SCAN's step from its k-point to the true top, and the gap of 2.1 eV is HSE06's by our DFT code.", "As the Fermi level rises through the gap, the defect's charge goes from +2 to +1, then 0. (+2/+1) lies 0.11 eV above the valence-band top and 1.94 eV below the conduction-band bottom. (+1/0) lies 1.13 eV above the valence-band top and 0.92 eV below the conduction-band bottom. No negative state was found to be stable in the gap.", "Counting from the valence-band top, the study from r²SCAN's energies, in the same gap, has (+1/0) at 0.89 eV.", "At a charge of 0, it has 1 O at 1.46 Å, and one O atom has moved 0.7 Å away from it. At a charge of +1, with one unpaired electron and 93% of the atoms' spin on two O, it has 1 O at 1.34 Å, and one O atom has moved 0.7 Å away from it. At a charge of +2, it has 2 O at 1.47 Å, and one K atom has moved 0.7 Å away from it.", "At a charge of +2, HSE06 leaves a force of 1.5 eV/Å, net of any in the perfect cell, on an atom, so that state might gain up to some tenths of an eV by relaxing.", "That near the valence-band top, and at so high a charge, (+2/+1) may not lie in the gap at all, given the error of the correction for the cell's size.", "In the study in r²SCAN, the last hole at a charge of +2 is bound hardly more deeply, if at all, than one that traps itself in the perfect crystal, which gains 0.41 eV with its self-interaction avoided. So it may belong or pass to the host, and that charge may not be stable.", "The remaining notes are on the crystal's structure and ground state.", "At its size, the gap in r²SCAN is typically 20 to 40% too narrow, by our tests, and can be under half the real one."], "on_the_method": {"known_error": "This sort of defect wasn't checked systematically, but donors' levels deeper than 0.1 eV were 0.3 eV from measured ones on average, and anion vacancies' 0.5 eV."}}, "run_times": {"this_property": ["Our DFT code, r²SCAN single point (13 atoms, 4×4×4 k-mesh): 12 s on 4 vCPUs (Intel Xeon).", "Our DFT code, HSE06 single point with band energies (13 atoms, 108 k-points, bands at 2 k-points): 93 s on 16 vCPUs (Intel Xeon).", "Our DFT code, r²SCAN single point with band energies (13 atoms, 108 k-points, bands at 4 k-points): 18 s on 4 vCPUs (Intel Xeon).", "Our DFT code, r²SCAN DFPT Γ-point phonons, permittivity and Born charges with their ground state (13 atoms, 128 k-points, further k-points of its own for the field's response): 52 s on 16 vCPUs (AMD EPYC).", "pydefect, finite-size charge corrections, 17 runs: 1 to 3 s each on 4 vCPUs, summing to 36 s.", "Its runs, timed or not, include those on the perfect crystal, and the semilocal search for the defect's structures."]}}